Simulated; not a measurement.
{"formula": "Sc4IrTe", "space_group": "Pnma", "property": "orbital make-up of the electronic states", "method": {"name": "r²SCAN, with Löwdin's projections of the states", "program": "our DFT code", "known_error": "In our tests on 61 crystals, our DFT code and VASP agreed within 0.05 eV on a centre and 1 point on a share nine times in ten, but another choice of orbitals often changes a share by 10 to 60% of itself, and typically moves a centre by 0.1 eV, or by 0.3 for an early metal's d and 0.7 for a metal's p."}, "notes": ["Our DFT code projects the states on free atoms' orbitals, made orthogonal by Löwdin's method, and our own script averages over energy, so counts and shares are approximate.", "A shell's centre is the mean energy of the middle 80% of its filled states, over all its element's atoms, and its marks are the means around their 10% and 90% points. Its count includes its share of the bonds, so a formally empty shell has one too.", "Energies are from the Fermi level, and states are counted down to −12 eV, or −17 for Sc 3d, Te 5s and Te 5p. A shell may have gaps between its marks, so its centre is a mean and needn't be a level. Weight in a distant band can pull a mark far out, and the centre too.", "Densities of states are of both spins, and are converged to about 5%, except beside narrow peaks and in dips. Those at the Fermi level are averaged over about 0.1 eV, so beside a steep edge they take in its tail.", "The rest of the states lies in shells that aren't named, such as most elements' outer s, or in no orbital, as between the atoms. Most metals' empty p shells aren't projected on, so their neighbours' counts and shares take in part of that weight.", "The d shell of Sc is wide enough to take in part of the neighbours' states, so its weight in the filled states and at the Fermi level can be too high.", "These states are calculated without spin–orbit coupling, which would split Ir 5d and Te 5p."], "structure": {"cell": {"a": 7.511, "b": 3.846, "c": 18.065}, "sites": [["Sc", "4c", 0.0014, 0.25, 0.0668], ["Sc", "4c", 0.0447, 0.25, 0.7896], ["Sc", "4c", 0.1367, 0.25, 0.5467], ["Sc", "4c", 0.1455, 0.25, 0.353], ["Ir", "4c", 0.2548, 0.25, 0.9483], ["Te", "4c", 0.2614, 0.25, 0.1912]], "relaxed_in": "r²SCAN", "starting_structure": "a calculated one from the Alexandria database"}, "values": {"filled_shells": {"Sc 3d": {"electrons_per_atom": 1.9, "centre_eV": -1.81, "lower_mark_eV": -4.5, "upper_mark_eV": -0.2}, "Ir 5d": {"electrons_per_atom": 8.1, "centre_eV": -3.09, "lower_mark_eV": -3.6, "upper_mark_eV": -2.4}, "Te 5s": {"electrons_per_atom": 1.7, "centre_eV": -12.68, "lower_mark_eV": -13.1, "upper_mark_eV": -11.0}, "Te 5p": {"electrons_per_atom": 4.6, "centre_eV": -4.48, "lower_mark_eV": -5.7, "upper_mark_eV": -2.6}}, "states_at_the_fermi_level_per_eV_per_atom": 0.72, "mean_states_per_eV_per_atom_in_ranges_from_the_fermi_level": {"−1.5 to 0 eV": 0.67, "−0.3 to 0 eV": 0.85, "0 to 0.3 eV": 0.67, "0 to 1.5 eV": 0.96}, "shares_at_the_fermi_level_percent": {"Sc 3d": 78, "Ir 5d": 4, "Te 5p": 1, "the rest": 17}, "states_at_the_fermi_level_per_eV_per_atom_of_its_element": {"Sc 3d": 0.85, "Ir 5d": 0.18, "Te 5s": 0.006, "Te 5p": 0.037}}, "ground_state": {"method": "r²SCAN", "program": "our DFT code", "energy_above_hull_meV_per_atom": 2, "magnetic_order": "none"}, "notes_on_the_results": {"notes": ["Within 1.5 eV of the Fermi level the density of states, per eV and atom and averaged over about 0.1 eV, is highest (1.21) at +0.95 eV. Within 1.5 eV of the Fermi level it is lowest (0.39) at the lower end of that range."]}, "run_times": {"this_property": ["Our DFT code, r²SCAN single point with density of states (24 atoms, 135 k-points, 612-point k-mesh for the density of states): 98 s on 16 vCPUs (AMD EPYC)."]}}